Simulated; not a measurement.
{"property": "core-level binding energies and their shifts (XPS)", "surface": "hydroxylated wurtzite ZnO(0001), with 5.6 bridging OH per nm²", "species": "iPrOH (isopropanol), after a reaction on the surface. It is split into C3H7O (bonded to the surface's Zn) and H (bonded to the surface's O). Within the adsorbate 1 O–H bond opened. Within the slab 4 Zn–O bonds opened.", "structure_from": "r²SCAN+rVV10 in our DFT code relaxed it, after a search with a learned potential. That search was for the whole adsorbate and met this product on the way, so other products may lie lower, and the barrier to it wasn't calculated. In that functional it lies at -1.48 eV from the clean slab and the free adsorbate.", "series": ["Core levels of the products of the adsorption of water and the alcohols, ROH, on hydroxylated wurtzite ZnO(0001), with 5.6 bridging OH per nm², changing the group R", "Core levels of the products of the adsorption of iPrOH on hydroxylated (0001) faces of semiconductors, changing the compound", "Core levels of the products of the adsorption of iPrOH on hydroxylated crystalline oxides, changing the oxide"], "slab": "The slab was cut from the bulk crystal, with 4 bilayers, of which the lowest 2 are held. It has one OH for every two top Zn, at places that were sought with the learned potential PET-MAD and ranked in r²SCAN+rVV10. Its back has H on half of the O, which fills its bands. Here its cell has 20 H, 55 O, 48 Zn and 3 C in all, on 1.08 nm², which makes 0.92 of the added species per nm². The slab is undoped, so the field of the crystal's spontaneous polarisation isn't screened by carriers.", "definition": "A binding energy is the energy that takes one electron out of that atom's core shell, with the other electrons relaxed and the nuclei held, as in the main line of an X-ray photoelectron spectrum (XPS). It counts from the clean face's vacuum level, with the substrate's own lines held where they are on the clean face, as spectra are aligned in practice. A measured spectrum counts from the sample's Fermi level, and so lies several eV lower, so it's the distances between the lines here, the substrate's included, that compare with one. A shift is this line less the other, so that a positive one is a higher binding energy. Its initial-state part is the change in the depth of the shell's Kohn–Sham level without a hole, and its final-state part is the rest, which is negative where the hole is better screened. Satellites, multiplets and vibrations are left out.", "method": "Plane-wave PAW DFT in VASP 6.6.1, in r²SCAN, HSE06 and PBEsol, all on that one structure, with a cutoff of 450 eV, real-space projectors, Gaussian smearing of 0.05 eV, the Γ point, and the Coulomb kernel cut off across the vacuum. The PAW files are H, O, Zn and C. Each energy is the difference of two self-consistent total energies, with and without the hole (ΔSCF). The hole is spherical and has no spin, and the rest of the core is frozen. The runs have no spin. The electron leaves the slab. Our own classical correction turns the thin slab, with a hole in every cell, into a thick solid with one hole. It treats the hole as a charge in a layered dielectric (after Komsa and Pasquarello, Phys. Rev. Lett. 110, 095505, 2013), whose permittivity is the slab's own answer to a field in r²SCAN. With a hole the bands' fillings are held, with few or no empty bands, so VASP's warnings of too few bands and of their order are expected. The energy is minimised until a step gains under 3 meV, or for at most 16 steps (twice, if those still gain over 30), in PBEsol from the ground state's orbitals, and then in each other functional from the last one's. That aims at the state which grows out of the ground state, though where the hole pulls an empty level down, electrons can drift into it. Charges are Bader's, from critic2, and count the hole's own. They're only a rough guide to a shift, since a hole makes its atom's basin swell, and the border between two atoms of one element moves easily. So a species' gain of Bader electrons overstates what the hole draws from the slab, most of all where its atom is bonded to the surface. A bond here is a distance within about 0.4 Å of the sum of two covalent radii.", "scale": "The calculation gives only differences, so each functional is made to match one measured line of each element, which no shift depends on: O 1s at 539.9 eV in H2O gas (as given by Ozaki et al., 2016); C 1s at 290.84 eV in CH4 gas (as given by Wang and Chong, 2025); Zn 2p3/2 at 1021.8 eV from the Fermi level in zinc (as given by the X-Ray Data Booklet), with HSE06 made to match r²SCAN on ZnMe2 gas instead. ", "known_errors": "Our lab check was on OH, water and small molecules on oxides, half of them on TiO₂. r²SCAN missed 14 measured shifts between two lines of one element in one sample by 0.30 eV on average, or 11% of their mean size (HSE06 by 0.31 eV and PBEsol by 0.29 eV), and by 1.1 at most, and had the right sign in 14 of the 14 of 0.2 eV or more. It missed 4 distances between lines of unlike elements by 0.34 eV on average, or 0.16% (HSE06 by 0.26 eV and PBEsol by 0.53 eV), and by 0.5 at most. That met our own marks. The scale of Zn is set in a metallic crystal, and carries over to other materials less well. On such scales r²SCAN's binding energies of gases were off from measurements by -0.1 to +0.1 eV for Sn, -1.2 to -0.3 eV for Ti, -1.1 to -0.3 eV for Cr, +0.3 to +0.4 eV for Fe and +0.2 to +0.9 eV for Co (at most 0.3%), and no other element was tested. A distance between such a line and another element's has that error too, and shifts between like compounds should be surer. On the molecules by which we chose the PAW files, r²SCAN's shifts differed on average from those of all-electron PySCF, whose whole core relaxes, by 0.03 eV for O (2%; 8 molecules; 0.05 eV in the final-state part alone), 0.05 eV for C (1%; 10 molecules; 0.03 eV in the final-state part alone) and 0.14 eV for Zn (6%; 3 molecules; 0.29 eV in the final-state part alone). In tests on a few insulators and semiconductors, a line moved by 0.03 eV on average and 0.16 at most with the holes twice as far apart, at the same coverage (21 holes, in PBEsol); by 0.03 eV on average and 0.10 at most with a thicker slab (9 holes, in PBEsol); by 0.01 eV on average and 0.08 at most with a finer k-mesh (15 holes, in PBEsol); by 0.03 eV on average and 0.13 at most with a cutoff of 600 eV and exact projectors (9 holes, in r²SCAN). Between our thin slabs of one compound, the distance of the substrate's own lines from each other varies by up to about 0.4 eV (0.7 in SrTiO₃). No shift of a surface species from a free molecule was checked against measurements, and such a one also has the error of the face's vacuum level. The lines are for this coverage, and include the field of the species in the other cells. In three PBEsol tests outside metals, a quarter of the coverage moved a line by 0.14 to 0.37 eV, or 14 to 27% of the species' change to the vacuum level. A line also depends on its structure: bonds 0.02 Å shorter moved one molecule's Hf 4f by 0.22 eV.", "substrate": {"about": "Its own lines are of a hole on one atom near the clean slab's middle, which is only 5 Å under its outermost atoms, moved by their initial-state shifts to the mean of that element's atoms there.", "doubt": "This polar slab has a field of its own, which tilted the inner levels by about 0.14 eV a bilayer in a PBEsol test of one ending. That lowers the top's lines against the substrate's own by roughly 0.2 eV, which isn't taken out, and can be most of a shift.", "binding_energy_eV": {"Zn 2p3/2": {"r²SCAN": 1024.07, "HSE06": 1024.06, "PBEsol": 1024.09}, "O 1s": {"r²SCAN": 533.28, "HSE06": 533.11, "PBEsol": 533.52}}, "standard_deviation_of_those_atoms'_levels_in_r²SCAN_eV": {"Zn": 0.13, "O": 0.07}, "electronic_permittivity_in_the_slab's_middle_in_r²SCAN": 4.6, "change_of_the_vacuum_level_from_the_clean_face's_in_r²SCAN_eV": 0.91}, "lines": [{"line": "O 1s", "atom": "O1", "which_is": "O in C3H7O, bonded to C, and to Zn of the surface", "atoms_like_it_with_itself": 1, "bond_lengths_ang": {"C": [1.41], "surface Zn": [1.96]}, "hydrogen_bonds": ["accepted from O, 1.86 Å from the H", "accepted from O, 1.53 Å from the H"], "height_over_the_clean_face's_outermost_heavy_atom_ang": 0.7, "binding_energy_eV": {"r²SCAN": 533.89, "HSE06": 533.79, "PBEsol": 534.09}, "shifts": [{"from": "the substrate's own line", "eV": {"r²SCAN": 0.62, "HSE06": 0.68, "PBEsol": 0.56}, "initial-state_part_in_r²SCAN_eV": -0.29, "final-state_part_in_r²SCAN_eV": 0.91}, {"from": "free iPrOH's O bonded to H and C", "eV": {"r²SCAN": -4.6, "HSE06": -4.7, "PBEsol": -4.47}, "initial-state_part_in_r²SCAN_eV": -2.1, "final-state_part_in_r²SCAN_eV": -2.5}], "in_r²SCAN": {"bader_charge_without_and_with_the_hole_e": [-1.23, -0.74], "species'_gain_of_bader_electrons_with_the_hole": 0.27, "correction_for_the_hole's_images_already_included_eV": 3.14}}, {"line": "C 1s", "atom": "C2", "which_is": "C in C3H7O, bonded to H, O and 2 C", "atoms_like_it_with_itself": 1, "bond_lengths_ang": {"H": [1.1], "O": [1.41], "C": [1.52, 1.53]}, "height_over_the_clean_face's_outermost_heavy_atom_ang": 1.7, "binding_energy_eV": {"r²SCAN": 289.6, "HSE06": 289.62, "PBEsol": 289.63}, "shifts": [{"from": "free iPrOH's C bonded to H, O and 2 C", "eV": {"r²SCAN": -2.65, "HSE06": -2.69, "PBEsol": -2.67}, "initial-state_part_in_r²SCAN_eV": -1.2, "final-state_part_in_r²SCAN_eV": -1.45}], "in_r²SCAN": {"bader_charge_without_and_with_the_hole_e": [0.61, -0.52], "species'_gain_of_bader_electrons_with_the_hole": 0.17, "correction_for_the_hole's_images_already_included_eV": 3.32}}, {"line": "C 1s", "atom": "C3", "which_is": "C in C3H7O, bonded to 3 H and C", "atoms_like_it_with_itself": 2, "bond_lengths_ang": {"H": [1.09, 1.09, 1.1], "C": [1.53]}, "height_over_the_clean_face's_outermost_heavy_atom_ang": 1.8, "binding_energy_eV": {"r²SCAN": 288.17, "HSE06": 288.19, "PBEsol": 288.15}, "shifts": [{"from": "free iPrOH's C bonded to 3 H and C (the mean of 2 such atoms, at 290.64 eV in r²SCAN, which lie from 290.56 to 290.73)", "eV": {"r²SCAN": -2.47, "HSE06": -2.46, "PBEsol": -2.53}, "initial-state_part_in_r²SCAN_eV": -0.98, "final-state_part_in_r²SCAN_eV": -1.49}], "in_r²SCAN": {"bader_charge_without_and_with_the_hole_e": [0.0, -1.09], "species'_gain_of_bader_electrons_with_the_hole": 0.13, "range_of_the_like_atoms'_initial-state_shifts_from_this_one_eV": [0.0, 0.08], "correction_for_the_hole's_images_already_included_eV": 3.32}}, {"line": "Zn 2p3/2", "atom": "Zn4", "which_is": "surface Zn bonded to 3 O, and to O of the species", "atoms_like_it_with_itself": 1, "bond_lengths_ang": {"O": [1.99, 1.99, 2.02], "species O": [1.96]}, "height_over_the_clean_face's_outermost_heavy_atom_ang": -1.2, "binding_energy_eV": {"r²SCAN": 1024.21, "HSE06": 1024.24, "PBEsol": 1024.19}, "shifts": [{"from": "the substrate's own line", "eV": {"r²SCAN": 0.14, "HSE06": 0.18, "PBEsol": 0.1}, "initial-state_part_in_r²SCAN_eV": -0.04, "final-state_part_in_r²SCAN_eV": 0.18}], "in_r²SCAN": {"bader_charge_without_and_with_the_hole_e": [1.29, 1.87], "correction_for_the_hole's_images_already_included_eV": 2.89}}, {"line": "O 1s", "atom": "O5", "which_is": "surface O bonded to 2 H and Zn", "atoms_like_it_with_itself": 1, "bond_lengths_ang": {"H": [0.99, 1.03], "Zn": [2.03]}, "hydrogen_bonds": ["donated to O, 1.76 Å from the H", "donated to O, 1.53 Å from the H"], "height_over_the_clean_face's_outermost_heavy_atom_ang": 0.6, "binding_energy_eV": {"r²SCAN": 535.5, "HSE06": 535.46, "PBEsol": 535.46}, "shifts": [{"from": "the substrate's own line", "eV": {"r²SCAN": 2.22, "HSE06": 2.34, "PBEsol": 1.93}, "initial-state_part_in_r²SCAN_eV": 0.6, "final-state_part_in_r²SCAN_eV": 1.62}], "in_r²SCAN": {"bader_charge_without_and_with_the_hole_e": [-1.35, -0.84], "correction_for_the_hole's_images_already_included_eV": 3.06}}, {"line": "O 1s", "atom": "O6", "which_is": "surface O bonded to H and 2 Zn", "atoms_like_it_with_itself": 1, "bond_lengths_ang": {"H": [0.97], "Zn": [1.98, 2.06]}, "hydrogen_bonds": ["donated to O, 1.86 Å from the H"], "height_over_the_clean_face's_outermost_heavy_atom_ang": 0.2, "binding_energy_eV": {"r²SCAN": 533.45, "HSE06": 533.33, "PBEsol": 533.57}, "shifts": [{"from": "the substrate's own line", "eV": {"r²SCAN": 0.17, "HSE06": 0.21, "PBEsol": 0.04}, "initial-state_part_in_r²SCAN_eV": -0.68, "final-state_part_in_r²SCAN_eV": 0.85}], "in_r²SCAN": {"bader_charge_without_and_with_the_hole_e": [-1.3, -0.83], "correction_for_the_hole's_images_already_included_eV": 2.99}}, {"line": "O 1s", "atom": "O7", "which_is": "surface O bonded to H and 2 Zn", "atoms_like_it_with_itself": 1, "bond_lengths_ang": {"H": [0.96], "Zn": [2.07, 2.11]}, "hydrogen_bonds": ["accepted from O, 1.76 Å from the H"], "height_over_the_clean_face's_outermost_heavy_atom_ang": 0.1, "binding_energy_eV": {"r²SCAN": 534.68, "HSE06": 534.62, "PBEsol": 534.76}, "shifts": [{"from": "the substrate's own line", "eV": {"r²SCAN": 1.41, "HSE06": 1.5, "PBEsol": 1.23}, "initial-state_part_in_r²SCAN_eV": 0.37, "final-state_part_in_r²SCAN_eV": 1.04}], "in_r²SCAN": {"bader_charge_without_and_with_the_hole_e": [-1.3, -0.81], "correction_for_the_hole's_images_already_included_eV": 2.98}}, {"line": "Zn 2p3/2", "atom": "Zn8", "which_is": "surface Zn bonded to 4 O", "atoms_like_it_with_itself": 2, "bond_lengths_ang": {"O": [1.96, 1.98, 1.99, 2.11]}, "height_over_the_clean_face's_outermost_heavy_atom_ang": -1.3, "binding_energy_eV": {"r²SCAN": 1024.71, "HSE06": 1024.79, "PBEsol": 1024.64}, "shifts": [{"from": "the substrate's own line", "eV": {"r²SCAN": 0.64, "HSE06": 0.73, "PBEsol": 0.56}, "initial-state_part_in_r²SCAN_eV": 0.44, "final-state_part_in_r²SCAN_eV": 0.2}], "in_r²SCAN": {"bader_charge_without_and_with_the_hole_e": [1.29, 1.86], "correction_for_the_hole's_images_already_included_eV": 2.85}}], "agreement_of_the_functionals": {"shifts_whose_sign_they_agree_on": 7, "shifts_whose_sign_they_disagree_on": 0, "other_shifts_within_0.1_eV_of_zero_in_one_or_more": 2, "their_mean_span": "0.17 eV, or 10% of the shifts' mean size"}, "clean_face's_top_atoms'_binding_energies_in_r²SCAN_eV": ["O bonded to H and 3 Zn, 0.0 Å deep: 534.63", "Zn bonded to 5 O, 1.1 Å deep: 1024.53", "Zn bonded to 4 O, 1.4 Å deep: 1024.38", "O bonded to 4 Zn, 1.7 Å deep: 533.29", "O bonded to 4 Zn, 2.1 Å deep: 533.06"], "structure": {"about": "In Å, with z along the outward normal. The atoms with lines are numbered, and the rest of the species and the slab's nearest atoms follow.", "cell_ang": [[11.174, 0.0, 0.0], [-5.587, 9.677, 0.0], [0.0, 0.0, 24.0]], "atoms": ["O1 0.00 0.00 0.00", "C2 0.93 -0.20 1.03", "C3 1.41 -1.65 1.08", "Zn4 0.38 0.34 -1.89", "O5 -2.11 -1.41 -0.11", "O6 -1.08 2.51 -0.51", "O7 -1.05 -3.86 -0.56", "Zn8 0.21 -2.98 -2.01", "C 2.10 0.76 0.90", "H 2.68 0.52 0.00", "H 1.74 1.79 0.82", "H 2.78 0.70 1.75", "H 0.43 0.01 1.99", "H 0.56 -2.33 1.16", "H 1.96 -1.89 0.16", "H 2.08 -1.83 1.92", "H -0.76 -4.49 0.10", "H -0.72 1.71 -0.08", "H -1.78 -2.34 -0.06", "H -1.28 -0.84 0.04", "O -1.56 -2.75 -2.82", "O 1.28 -4.59 -2.45", "Zn -2.31 2.02 -1.99", "O 1.29 -1.37 -2.47", "O 1.30 2.02 -2.44", "O -1.46 0.35 -2.65", "Zn -2.50 -1.19 -2.09", "Zn 0.11 3.63 -1.78", "Zn -2.38 -4.37 -2.07", "H 4.66 -1.21 0.22", "O -1.58 3.62 -2.86", "Zn 3.21 2.07 -2.08", "H 4.81 2.10 0.20", "Zn 3.22 -1.24 -2.10", "H -0.96 5.10 0.19", "O 4.77 -1.18 -0.74", "O 4.86 2.10 -0.76", "O -0.87 5.35 -0.73", "O 3.97 0.42 -2.79", "O 4.06 3.70 -2.76"]}, "run_times": ["the ground state of a slab in VASP, in PBEsol and then r²SCAN and then HSE06, with its answer to a field (126 atoms): 1,805 s on 16 vCPUs (Intel Xeon).", "a core hole of a slab in VASP, in PBEsol and then r²SCAN and then HSE06, 8 runs (126 atoms): 907 to 2,119 s each on 16 vCPUs (AMD EPYC, Intel Xeon)."]}